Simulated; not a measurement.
{"formula": "YCu3O4", "space_group": "Pm-3n", "property": "magnetic ground state among collinear orders", "method": {"name": "r²SCAN+U (U = 3 eV on Cu)", "program": "dft", "known_error": "It can choose the wrong order, or give one to a crystal that really has none, and on three antiferromagnets of divalent Cu in our tests, r²SCAN with a U made the strongest coupling 1.3 to 1.9 times the measured one. Its competing phases and elements may have used one too. Put on one zero, their energies agreed within 0.13 meV per atom in nine of ten, but about one magnetic run in fifty ended in another state."}, "notes": ["The moments are spins alone, and a site's is that within a sphere whose radius is about 0.4 of its atom's shortest bond."], "caution": "Some of these results are doubtful; see the notes after them.", "structure": {"cell": {"a": 5.611}, "sites": [["Y", "2a", 0, 0, 0], ["Cu", "6c", 0.25, 0, 0.5], ["O", "8e", 0.25, 0.25, 0.25]], "relaxed_in": "r²SCAN+U (U = 3 eV on Cu)", "starting_structure": "a calculated one from the Alexandria database"}, "values": {"magnetic_order": "ferromagnetic", "kind_of_order_is_decided_in_this_method": false, "net_moment_μB_per_formula_unit": 2.0, "magnetisation_T": 0.26, "site_moments_μB": {"Cu": 0.43, "O": 0.2}, "spin_polarisation_at_fermi_level_percent": -100, "whole_band_gap_of_the_insulating_spin_eV": 1.15, "list_of_orders": [{"order": "parallel spins", "energy_meV_per_magnetic_atom": 0}, {"order": "spins opposed in 2/3 of the Cu–Cu pairs at 2.81 Å and 2/3 at 5.25 Å", "energy_meV_per_magnetic_atom": 1.2}, {"order": "spins opposed in 1/3 of the Cu–Cu pairs at 2.81 Å and 1/3 at 5.25 Å", "energy_meV_per_magnetic_atom": 5.8}, {"order": "spins opposed in half of the Cu–Cu pairs at 2.81 Å and half at 5.25 Å", "energy_meV_per_magnetic_atom": 5.9}, {"order": "spins opposed in all of the Cu–Cu pairs at 2.81 Å and half at 5.25 Å", "energy_meV_per_magnetic_atom": 13.1}]}, "ground_state": {"method": "r²SCAN+U", "program": "dft", "energy_above_hull_meV_per_atom": 89}, "notes_on_the_results": {"notes": ["By their coarse meshes of k-points, the list's energies can be several meV off.", "The polarisation is averaged over about 0.1 eV, and is negative since it favours the minority spin.", "The magnetic order is undecided, since the lowest states are too close to rank with confidence. One of them has opposed spins and no net moment, and the values are for another.", "This is the lowest state found from 12 collinear starts. The list's distances and energies, per Cu, are from rougher runs with fewer k-points, on the structure relaxed from parallel spins. With the two compared states relaxed and with the full k-points, the best other state lies 0.2 meV per Cu higher. The list leaves out further states, from +7.0 up.", "The electrons with a U may settle in several states, and this is the lowest that a search found in this cell.", "It is a half-metal, with its gap in the majority spin.", "The crystal comes out as a metal with its U, which suits insulators: a U favours moments, and an order of charges or orbitals that would open a gap can be missed."]}}